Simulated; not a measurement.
{"formula": "Pd3Au2Sn2", "space_group": "R-3m", "property": "Bader charges", "method": {"name": "r²SCAN, with Bader's analysis of the density", "program": "our DFT code", "known_error": "In our tests on over 100 crystals, our DFT code's and VASP's mean charges of an element differed by 0.01 e in the median, and by about 0.3 e at most, in perchlorates, where our DFT code's match a calculation with all the electrons."}, "notes": ["Sites are numbered by element in the order of the structure's list, and are given only where an element's atoms differ by 0.05 e or more.", "A Bader charge is not an oxidation state: in a salt it's usually smaller, and in an alloy it also counts how the atoms share the space.", "Our own script averages the atoms' charges, and gives any maximum of the density on a bond between two like atoms of a non-metal or metalloid to those atoms.", "Electrons between the atoms, as in an electride, count as an atom's unless the density has a maximum there.", "The values leave out spin–orbit coupling."], "structure": {"cell": {"a": 4.53, "c": 21.079}, "sites": [["Pd", "3a", 0, 0, 0], ["Pd", "6c", 0, 0, 0.2699], ["Au", "6c", 0, 0, 0.1356], ["Sn", "6c", 0, 0, 0.4021]], "relaxed_in": "r²SCAN", "starting_structure": "a calculated one from the Alexandria database"}, "values": {"mean_charges_e": {"Pd": -0.33, "Au": -0.31, "Sn": 0.81}, "charges_of_unlike_sites_e": {"Pd1": -0.23, "Pd2": -0.39}, "mean_basin_volumes_Å3": {"Pd": 16.6, "Au": 20.4, "Sn": 17.1}}, "ground_state": {"method": "r²SCAN", "program": "our DFT code", "energy_above_hull_meV_per_atom": 65, "magnetic_order": "none"}, "notes_on_the_results": {"notes": ["The remaining notes are on the crystal's structure and ground state.", "The crystal's relaxation began in space group C2/m with 7 atoms in the primitive cell, and ended within 0.03 Å of the higher symmetry of space group R-3m."]}, "run_times": {"this_property": ["Our DFT code, r²SCAN single point with Bader charges (7 atoms, 726 k-points): 16 s on 16 vCPUs (Intel Xeon)."]}}